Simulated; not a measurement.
{"property": "XPS core-level shifts at a defect", "host": "4H-SiC", "formula": "SiC", "space_group": "P6_3mc", "defect": "Ga on a site of Si", "symbol": "Ga_Si(-1)", "charge": -1, "series": ["Core-level shifts of the host's atoms around a guest on a site of Si in 4H-SiC"], "method": "Every value is calculated by DFT, and not measured, in the plane-wave PAW program VASP 6.6.1. The cell has 160 sites, on a lattice from r²SCAN in our DFT code, with one mean-value k-point, a cutoff of 410 eV, a finer grid for the density than usual and the PAW files C, Ga_d_GW and Si_GW. The start is the lowest state of this charge in an earlier search of many sites, shapes and spins, in r²SCAN and HSE06. Its relaxation is in the meta-GGA r²SCAN, as a closed shell. That state's bonds, charges and core levels are used to choose at most three atoms, within 5.5 Å of the defect. On that structure, r²SCAN, the screened hybrid HSE06 and the GGA PBEsol give each one's binding energy as the difference of two total energies (ΔSCF), without and with a whole core hole. Its electron leaves the cell, the valence electrons relax, and the atoms and the other core electrons are held. The hole has no spin, and there is no spin–orbit coupling. Such an energy holds a constant of the PAW file, so only its shift is given, from a reference in the same supercell. Our own code aligns each cell with the perfect one by its far atoms' core levels, and takes out the potential of a charged defect's images, as Kumagai and Oba's point charges (Phys. Rev. B 89, 195205) in the crystal's calculated static permittivity. Bader charges are from critic2, with the smooth valence density summed in the whole density's basins, so they can differ from all-electron ones. The warm-ups start from neutral atoms' density, which in a charged cell draws a harmless warning from VASP's mixer (BRMIX).", "definitions": "A positive shift is to a higher binding energy. It's that between two peaks of one sample, with one Fermi level, in the limit of few defects. A defect that moves the Fermi level also moves all the peaks together, which isn't counted. A charged defect's own potential is counted, with no screening by free carriers or by a nearby defect of the other sign. The initial-state part is from the Kohn–Sham core level in the ground state, and the screening part is the rest, which is negative where the electrons screen the hole better than at the reference. The final state is the one that an SCF with a closed shell reached, and there are no satellites, widths or intensities. Few atoms lie beside a dilute defect, so a shift doesn't show that its peak could be seen. A small v is a vacancy.", "lab_check": "This method missed its lab check, whose mark was a mean miss of 25%. On 36 shifts of a host's atom with one or two known bonds changed, r²SCAN's mean miss was 0.63 eV, or 56% of the measured shifts' mean size (59% in HSE06 and 52% in PBEsol). Of the 34 that were measured at 0.3 eV or more, it gave 33 the right sign and 1 almost no shift, but it gave the smaller shift of Si–H in silicon the wrong sign. All are lines of O, C, Si, Ge or As, so no metal's line was checked, and none was measured at a lone defect in a bulk crystal. They are of the same bond at a surface, at an interface or in a film, where its strain, screening and charge differ. Our shift was too large in 13 of the 14 where our defect was charged (mostly O–H), and too small in 15 of the 22 where it was neutral. On 6 shifts between two forms of a guest, mostly in heavily doped or implanted samples, r²SCAN's mean miss was 2.55 eV (89%), with every sign right. Most of that miss is from two shifts in SiO₂ between forms of opposite charge, which it made about 2.5 times too large.", "known_error": "In our tests in r²SCAN, a cell about twice as large moved 35 shifts at 16 charged defects by a mean 0.02 eV (1.5% of their mean size) and at most 0.08, and 12 shifts at 6 neutral ones by a mean 0.04 eV (6%) and at most 0.15, at a deep defect in silicon. A cutoff of 600 eV with harder PAW files for the light elements moved 20 shifts by a mean 0.01 eV (0.7%). Like atoms' core levels in the perfect cells differ by up to 0.04 eV, and mostly by under 0.01, so a shift of under 0.1 eV means little. Searching 61 defects again, with three times the random moves, found a lower state at 7 of their 183 stable charges (4%).", "notes": ["Ga's own line isn't given, as this defect is the reference for Ga's other forms in this crystal.", "In our tests on a few gas molecules, the frozen core of this PAW file for Si made Si 2p shifts about 10% larger than all-electron ΔSCF's in PySCF with bonds to F or Cl, and about 20% with bonds to O."], "lines": [{"line": "C 1s", "atom": "C4", "which": "the C whose bonds the defect changes most, or one of several such, which is on or near a site of its own, 2.0 Å from the nearest part of the defect", "neighbours_in_r²SCAN": "3 Si at 1.84 to 1.85 Å and 1 Ga at 2.00 Å", "Bader_charge_in_r²SCAN_e": -2.56, "against": "the line of C on the same kind of site in the perfect crystal", "shift_eV": {"r²SCAN": -0.94, "HSE06": -0.95, "PBEsol": -0.88}, "shift_from_the_mean_line_of_all_its_sites_eV": {"r²SCAN": -0.91, "HSE06": -0.93, "PBEsol": -0.85}, "agreement_between_methods": "The three methods agree on the sign. They span 0.07 eV, or 8% of their mean size.", "parts_in_r²SCAN_eV": {"initial_state": -0.87, "screening": -0.07}, "alignment_and_images_included_in_r²SCAN_eV": -0.34, "reference_sites_in_r²SCAN": [{"share": 0.5, "neighbours": "4 Si at 1.88 to 1.90 Å", "Bader_charge_e": -2.77, "shift_from_the_mean_eV": -0.03}, {"is_this_atom's": true, "share": 0.5, "neighbours": "4 Si at 1.89 Å", "Bader_charge_e": -2.77, "shift_from_the_mean_eV": 0.03}]}, {"line": "Si 2p", "atom": "Si6", "which": "of the Si at and around the defect, the one with the largest initial-state shift, which is on or near a site of its own, 3.1 Å from the nearest part of the defect", "neighbours_in_r²SCAN": "4 C at 1.84 to 1.90 Å", "Bader_charge_in_r²SCAN_e": 2.77, "against": "the line of Si on the same kind of site in the perfect crystal", "shift_eV": {"r²SCAN": -0.51, "HSE06": -0.51, "PBEsol": -0.5}, "shift_from_the_mean_line_of_all_its_sites_eV": {"r²SCAN": -0.49, "HSE06": -0.49, "PBEsol": -0.48}, "agreement_between_methods": "The three methods agree on the sign. They span 0.01 eV, or 2% of their mean size.", "parts_in_r²SCAN_eV": {"initial_state": -0.52, "screening": 0.01}, "alignment_and_images_included_in_r²SCAN_eV": -0.33, "reference_sites_in_r²SCAN": [{"share": 0.5, "neighbours": "4 C at 1.88 to 1.89 Å", "Bader_charge_e": 2.77, "shift_from_the_mean_eV": -0.02}, {"is_this_atom's": true, "share": 0.5, "neighbours": "4 C at 1.89 to 1.90 Å", "Bader_charge_e": 2.76, "shift_from_the_mean_eV": 0.02}]}], "structure_in_r²SCAN": {"shape": "One Ga lies on a 4-fold site of Si, with 4 C at 2.00 to 2.01 Å. The site of Si that holds Ga is of kind 2 of 2, which has 4 C at 1.89 to 1.90 Å in the perfect crystal.", "largest_force_eV_per_Å": 0.01, "triplet_above_the_closed_shell_at_this_structure_and_k_point_eV": 2.96, "nearest_and_most_shifted_atoms": {"columns": "atom, x, y and z (Å from the defect's middle), Bader charge (e), and initial-state shift (eV; C 1s and Si 2p) from its own site in the perfect crystal, or for one of the defect's own atoms from its reference", "rows": ["Ga1 0.000 0.000 0.000 +1.25 –", "C2 1.630 -0.938 -0.671 -2.57 -0.89", "C3 0.002 1.881 -0.672 -2.57 -0.88", "C4 -1.631 -0.942 -0.671 -2.56 -0.87", "C5 0.001 0.000 2.005 -2.56 -0.85", "Si6 1.554 -2.658 -0.012 +2.77 -0.52", "Si7 -1.526 2.674 -0.012 +2.77 -0.52", "Si8 -1.552 -2.661 -0.012 +2.77 -0.51", "Si9 1.529 2.676 -0.013 +2.77 -0.51", "Si10 -3.082 -0.015 -0.012 +2.77 -0.50", "Si11 3.082 -0.014 -0.012 +2.77 -0.51", "Si12 -1.530 -0.883 2.529 +2.78 -0.50", "Si13 0.001 1.767 2.529 +2.78 -0.50", "Si14 1.532 -0.883 2.529 +2.78 -0.50", "Si15 -1.552 -0.894 -2.516 +2.78 -0.49", "Si16 1.552 -0.894 -2.516 +2.78 -0.49"]}, "primitive_cell_Å": ["3.0779 0.0000 0.0000", "-1.5390 2.6655 0.0000", "0.0000 0.0000 10.0772"], "supercell_matrix": [[0, 4, 0], [2, -1, -1], [-5, -2, 0]], "nearest_image_Å": 12.3}, "run_times": ["r²SCAN relaxation in VASP, with core levels and a triplet's single point (160 atoms): 367 s on 16 vCPUs (AMD EPYC).", "r²SCAN relaxation of the perfect cell in VASP, with core levels (160 atoms): 178 s on 16 vCPUs (AMD EPYC).", "r²SCAN single point in VASP, and its Bader charges in critic2, 2 runs (160 atoms): 277 to 429 s each on 16 vCPUs (AMD EPYC).", "r²SCAN single points without a core hole and with each, in VASP, from a semilocal warm-up, 3 runs (160 atoms): 504 to 649 s each on 16 vCPUs (AMD EPYC, Intel Xeon).", "HSE06 single point without a core hole, in VASP, from a semilocal warm-up, 2 runs (160 atoms): 517 to 788 s each on 16 vCPUs (AMD EPYC, Intel Xeon).", "HSE06 single point with a core hole, in VASP, from a semilocal warm-up, 6 runs (160 atoms): 405 to 1,063 s each on 16 vCPUs (AMD EPYC, Intel Xeon).", "PBEsol single points without a core hole and with each, in VASP, from a semilocal warm-up, 3 runs (160 atoms): 200 to 266 s each on 16 vCPUs (AMD EPYC).", "PBEsol single point without a core hole, in VASP, from a semilocal warm-up (160 atoms): 79 s on 16 vCPUs (AMD EPYC)."]}